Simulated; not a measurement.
{"material": "amorphous Al₀.₅Hf₀.₅O₁.₂₇N₀.₃₂ on Si", "family": "amorphous insulators on silicon, germanium and other cubic channels", "design": {"channel": "Si", "host": "Hf", "guest": "Al", "share": 0.5, "nitrogen": 0.2}, "what": "one cell of amorphous Al₀.₅Hf₀.₅O₁.₂₇N₀.₃₂", "formula": "Al22Hf22N14O56", "method": "Quenched from the melt with the learned potential PET-MAD, which also gave the vibrations, and relaxed with its cell in r²SCAN (our DFT code). The gap with vibrations is from one snapshot, so its difference from the gap at rest is noisy. A gap is at Γ. It passes over one filled level for every 20 anions, and up to as many empty ones that are spread over fewer than ten atoms. The optical permittivity is from r²SCAN in VASP.", "check_against_measurements": {"summary": "This method failed its check, against internal photoemission from one group on 12 channels and photoemission from seven groups on silicon. Between channels, a change in the insulator's conduction edge over the channel's valence edge was 0.68 eV off (root mean square), where 0.5 was allowed and predicting no change gives 0.70. A change of insulator was 0.69 eV off for electrons, against 0.64, and 0.87 for holes, against 0.92. Without silica, both were about twice as far off as predicting no change. Against internal photoemission, the conduction edges of insulators other than silica lay 0.5 eV too low on silicon, on average, and 0.5 eV too high on germanium. Barriers for holes were 0.7 eV too high on average, and Al₂O₃'s and HfO₂'s on silicon 0.9 to 2.3 eV too high. Nine of the alloy channels weren't compared, SiGe among them. The channel's gap, which the barrier for electrons subtracts, is unchecked, as are the density, the permittivity and the bonds.", "properties": {}}, "caveats": ["By our own rule, a cell is partly crystallised if its cations' strongest Bragg peak is over half a perfect crystal's. Glassy ones have 0.15 to 0.4 of it, and some lie between.", "The hybrid's gaps of these glasses can miss those of real films by about 2 eV either way. Silica's is 9.9 eV against a measured 8.9 (Afanas'ev and Stesmans, 2000)."], "quench_ps": 14.1, "partly_crystallised": false, "density_g_cm3": 6.562, "optical_permittivity_zz": 3.841, "gap_ev": {"r2scan": 3.762, "hse06": 4.675, "dielectric_dependent_pbe0": 5.521, "dielectric_dependent_pbe0_with_vibrations": 5.428}, "cations": {"Al": {"anions_around": 4.273, "median_bond_angstrom": 1.815}, "Hf": {"anions_around": 6.182, "median_bond_angstrom": 2.127}}, "largest_force_left_ev_angstrom": 0.044, "structure_from_learned_potential": {"lattice_angstrom": [[11.225, 0.0, 0.0], [0.0, 11.225, 0.0], [0.0, 0.0, 11.225]], "sites_fractional": [["Al", 0.4001, 0.0048, 0.4221], ["O", 0.681, 0.0349, 0.1153], ["O", 0.2084, 0.48, 0.4779], ["O", 0.1057, 0.9526, 0.674], ["O", 0.6341, 0.2942, 0.4016], ["O", 0.4175, 0.6694, 0.4206], ["Al", 0.6477, 0.8487, 0.3997], ["Al", 0.526, 0.6264, 0.3231], ["O", 0.4344, 0.3895, 0.4934], ["Hf", 0.7668, 0.6859, 0.6065], ["N", 0.4374, 0.9295, 0.0728], ["O", 0.2129, 0.5558, 0.2303], ["Hf", 0.5256, 0.0291, 0.2024], ["Hf", 0.7697, 0.725, 0.9406], ["O", 0.9813, 0.5694, 0.2193], ["O", 0.6422, 0.7316, 0.294], ["O", 0.0968, 0.7564, 0.2878], ["Hf", 0.9412, 0.3887, 0.1905], ["O", 0.9368, 0.6613, 0.9857], ["O", 0.439, 0.6565, 0.8984], ["Hf", 0.0909, 0.687, 0.1078], ["Al", 0.9697, 0.9697, 0.0305], ["N", 0.931, 0.0278, 0.1807], ["O", 0.2968, 0.9431, 0.8916], ["Al", 0.3506, 0.499, 0.1854], ["Al", 0.2521, 0.9009, 0.0426], ["O", 0.6398, 0.7506, 0.0497], ["N", 0.6977, 0.5215, 0.6567], ["O", 0.1404, 0.7371, 0.7415], ["O", 0.6948, 0.0736, 0.3403], ["O", 0.6311, 0.5154, 0.37], ["O", 0.5299, 0.2069, 0.2164], ["O", 0.3331, 0.4053, 0.0547], ["O", 0.2493, 0.2776, 0.3361], ["Hf", 0.5853, 0.8855, 0.7103], ["Hf", 0.2905, 0.956, 0.7], ["O", 0.1069, 0.0407, 0.3377], ["O", 0.8685, 0.1053, 0.5294], ["O", 0.5924, 0.2575, 0.6329], ["Al", 0.1767, 0.3893, 0.0139], ["Al", 0.4669, 0.7066, 0.5603], ["O", 0.4898, 0.1239, 0.4745], ["Hf", 0.6749, 0.1459, 0.5065], ["O", 0.2251, 0.0548, 0.0854], ["N", 0.4097, 0.8064, 0.6831], ["N", 0.2477, 0.13, 0.7358], ["Hf", 0.4387, 0.2277, 0.742], ["Al", 0.145, 0.3436, 0.4339], ["O", 0.0045, 0.9111, 0.4866], ["O", 0.2707, 0.7434, 0.0633], ["Al", 0.7296, 0.0102, 0.9677], ["Al", 0.4585, 0.3258, 0.9839], ["Hf", 0.3148, 0.6717, 0.768], ["Hf", 0.8007, 0.6398, 0.2816], ["O", 0.0245, 0.4057, 0.356], ["Al", 0.6775, 0.3868, 0.9189], ["N", 0.0984, 0.2376, 0.5427], ["O", 0.4565, 0.4104, 0.2595], ["Hf", 0.4646, 0.7454, 0.0538], ["Al", 0.9791, 0.5264, 0.916], ["Al", 0.8495, 0.9457, 0.5466], ["O", 0.8499, 0.6318, 0.4475], ["Al", 0.082, 0.5947, 0.6802], ["O", 0.8414, 0.8984, 0.9596], ["O", 0.8032, 0.8817, 0.4063], ["O", 0.463, 0.0363, 0.7367], ["O", 0.933, 0.397, 0.0049], ["N", 0.6789, 0.74, 0.7797], ["O", 0.777, 0.484, 0.1908], ["N", 0.4084, 0.1778, 0.9301], ["N", 0.2835, 0.9735, 0.518], ["O", 0.0878, 0.8645, 0.0545], ["N", 0.4403, 0.5723, 0.6557], ["O", 0.7931, 0.3384, 0.8262], ["O", 0.0358, 0.0809, 0.9372], ["O", 0.8799, 0.7739, 0.2011], ["Hf", 0.5733, 0.5668, 0.791], ["N", 0.9542, 0.5276, 0.7516], ["Hf", 0.9406, 0.2391, 0.9002], ["Hf", 0.4285, 0.2586, 0.3604], ["Hf", 0.9667, 0.893, 0.3008], ["O", 0.5123, 0.9195, 0.3503], ["O", 0.3543, 0.0846, 0.2893], ["Hf", 0.6071, 0.4172, 0.5336], ["Hf", 0.0978, 0.5898, 0.37], ["O", 0.6046, 0.9665, 0.885], ["O", 0.8226, 0.3398, 0.5693], ["O", 0.0698, 0.6715, 0.5398], ["O", 0.8855, 0.8217, 0.6472], ["O", 0.1051, 0.2985, 0.1375], ["O", 0.6042, 0.3488, 0.0546], ["O", 0.3074, 0.3299, 0.6715], ["Al", 0.9376, 0.2362, 0.5808], ["Al", 0.4532, 0.0159, 0.9211], ["O", 0.6945, 0.9906, 0.605], ["N", 0.5245, 0.3855, 0.8407], ["Hf", 0.644, 0.3676, 0.2323], ["N", 0.1441, 0.2999, 0.8844], ["Al", 0.83, 0.4301, 0.7028], ["O", 0.4564, 0.6185, 0.1794], ["Al", 0.0459, 0.815, 0.6207], ["Al", 0.3257, 0.4661, 0.5921], ["Hf", 0.1798, 0.1466, 0.2247], ["Al", 0.1582, 0.2669, 0.7092], ["N", 0.6189, 0.7736, 0.5443], ["O", 0.1237, 0.5371, 0.9921], ["O", 0.2203, 0.5296, 0.7047], ["O", 0.985, 0.2383, 0.73], ["Al", 0.7912, 0.1022, 0.2146], ["O", 0.8046, 0.1415, 0.9468], ["O", 0.8071, 0.2627, 0.2159], ["Hf", 0.1248, 0.0497, 0.5185], ["Hf", 0.2131, 0.1347, 0.9118], ["O", 0.7053, 0.5439, 0.9224]]}, "structure_after_r2scan": {"lattice_angstrom": [[10.96, -0.215, 0.116], [-0.215, 11.35, -0.211], [0.116, -0.211, 11.427]], "sites_fractional": [["Al", 0.4111, 0.0024, 0.4265], ["O", 0.6911, 0.0253, 0.1353], ["O", 0.1997, 0.4795, 0.4777], ["O", 0.1069, 0.9502, 0.6725], ["O", 0.6297, 0.3069, 0.405], ["O", 0.4144, 0.6842, 0.4198], ["Al", 0.6548, 0.847, 0.3995], ["Al", 0.5196, 0.6353, 0.3189], ["O", 0.4057, 0.3759, 0.4843], ["Hf", 0.767, 0.6814, 0.6025], ["N", 0.4331, 0.925, 0.0663], ["O", 0.215, 0.544, 0.2395], ["Hf", 0.5159, 0.0217, 0.1989], ["Hf", 0.767, 0.7296, 0.9338], ["O", 0.9806, 0.5717, 0.2205], ["O", 0.6453, 0.7337, 0.2898], ["O", 0.1042, 0.7547, 0.2881], ["Hf", 0.9364, 0.3952, 0.1857], ["O", 0.9328, 0.6644, 0.9811], ["O", 0.4321, 0.653, 0.8934], ["Hf", 0.0779, 0.6947, 0.108], ["Al", 0.9727, 0.9747, 0.0338], ["N", 0.9527, 0.0471, 0.1851], ["O", 0.2926, 0.9489, 0.8925], ["Al", 0.3499, 0.4886, 0.1874], ["Al", 0.2539, 0.9069, 0.0428], ["O", 0.6339, 0.7515, 0.044], ["N", 0.6974, 0.5134, 0.6486], ["O", 0.1414, 0.7375, 0.7377], ["O", 0.7425, 0.1038, 0.3657], ["O", 0.6106, 0.5217, 0.3683], ["O", 0.5398, 0.1978, 0.219], ["O", 0.3298, 0.4088, 0.0516], ["O", 0.2306, 0.2614, 0.321], ["Hf", 0.5937, 0.8914, 0.7096], ["Hf", 0.2916, 0.9558, 0.699], ["O", 0.1163, 0.034, 0.3431], ["O", 0.9243, 0.0811, 0.5419], ["O", 0.578, 0.2796, 0.6297], ["Al", 0.1717, 0.3953, 0.0116], ["Al", 0.4681, 0.7086, 0.5588], ["O", 0.4959, 0.13, 0.474], ["Hf", 0.6782, 0.166, 0.5134], ["O", 0.2234, 0.0627, 0.0902], ["N", 0.4141, 0.8063, 0.6853], ["N", 0.2544, 0.1311, 0.7403], ["Hf", 0.441, 0.2333, 0.7463], ["Al", 0.1408, 0.3406, 0.4266], ["O", 0.0211, 0.8895, 0.4806], ["O", 0.2622, 0.7474, 0.0627], ["Al", 0.728, 0.0094, 0.9823], ["Al", 0.4571, 0.3283, 0.9863], ["Hf", 0.3143, 0.6722, 0.7626], ["Hf", 0.8041, 0.6453, 0.2756], ["O", 0.0182, 0.4016, 0.3507], ["Al", 0.6788, 0.3933, 0.9227], ["N", 0.1147, 0.2423, 0.5468], ["O", 0.4468, 0.3937, 0.2531], ["Hf", 0.4542, 0.7378, 0.0511], ["Al", 0.971, 0.5269, 0.914], ["Al", 0.8536, 0.942, 0.5444], ["O", 0.8468, 0.6358, 0.4383], ["Al", 0.0755, 0.5925, 0.6781], ["O", 0.8416, 0.902, 0.9683], ["O", 0.812, 0.8872, 0.3989], ["O", 0.4722, 0.0367, 0.7417], ["O", 0.9195, 0.4016, 0.0008], ["N", 0.6784, 0.7381, 0.7745], ["O", 0.7702, 0.4885, 0.1929], ["N", 0.4133, 0.1781, 0.9345], ["N", 0.2916, 0.9709, 0.524], ["O", 0.0863, 0.8712, 0.0593], ["N", 0.4437, 0.5681, 0.6421], ["O", 0.7861, 0.3311, 0.8246], ["O", 0.0338, 0.085, 0.9417], ["O", 0.897, 0.7758, 0.1938], ["Hf", 0.5737, 0.5613, 0.7867], ["N", 0.9478, 0.5197, 0.7516], ["Hf", 0.9374, 0.2406, 0.9022], ["Hf", 0.4161, 0.2445, 0.3529], ["Hf", 0.9851, 0.894, 0.3056], ["O", 0.5317, 0.9272, 0.3499], ["O", 0.3635, 0.0695, 0.2974], ["Hf", 0.5771, 0.4307, 0.5254], ["Hf", 0.0986, 0.5869, 0.3687], ["O", 0.6083, 0.965, 0.8891], ["O", 0.822, 0.3029, 0.5791], ["O", 0.0651, 0.6645, 0.5424], ["O", 0.8847, 0.8222, 0.6411], ["O", 0.0893, 0.3031, 0.126], ["O", 0.6032, 0.3553, 0.0561], ["O", 0.3132, 0.3372, 0.6863], ["Al", 0.9532, 0.2238, 0.5905], ["Al", 0.4542, 0.0182, 0.916], ["O", 0.7024, 0.0018, 0.6014], ["N", 0.523, 0.3895, 0.8468], ["Hf", 0.6375, 0.3663, 0.2344], ["N", 0.146, 0.2994, 0.8861], ["Al", 0.8197, 0.4165, 0.6993], ["O", 0.453, 0.6148, 0.1777], ["Al", 0.0495, 0.8111, 0.6154], ["Al", 0.313, 0.4591, 0.5915], ["Hf", 0.1283, 0.1423, 0.2102], ["Al", 0.1641, 0.2644, 0.7158], ["N", 0.6266, 0.7761, 0.5431], ["O", 0.1162, 0.5391, 0.9952], ["O", 0.2143, 0.5298, 0.7019], ["O", 0.9908, 0.2279, 0.7366], ["Al", 0.8021, 0.1112, 0.2233], ["O", 0.8002, 0.1432, 0.9608], ["O", 0.8046, 0.2685, 0.2087], ["Hf", 0.1269, 0.0477, 0.5204], ["Hf", 0.2157, 0.138, 0.9142], ["O", 0.7084, 0.5485, 0.9152]]}, "run_times": ["r²SCAN and HSE06 on the channel's crystal in our DFT code (8 atoms): 26 s on 16 vCPUs (Intel Xeon).", "melt, quench and vibrations of the glass with PET-MAD, 6 runs (114 atoms): 3,104 to 4,281 s each on 4 vCPUs (AMD EPYC).", "r²SCAN relaxation of the glass in our DFT code, 6 runs (114 atoms): 205 to 747 s each on 16 vCPUs (Intel Xeon).", "levels of the glass in our DFT code, once with HSE06 and twice with dielectric-dependent PBE0, 6 runs (114 atoms): 409 to 640 s each on 16 vCPUs (AMD EPYC).", "melt and quench of the insulator on the channel with PET-MAD, 10 runs (227 atoms): 596 to 2,962 s each on 16 vCPUs (AMD EPYC, Intel Xeon).", "r²SCAN relaxation of the stack in our DFT code, 10 runs (227 atoms): 126 to 429 s each on 16 vCPUs (AMD EPYC, Intel Xeon)."]}